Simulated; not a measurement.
{"formula": "K3TmNb2O8", "space_group": "P-3m1", "property": "band gap", "method": {"name": "HSE06, without phonons or spin–orbit coupling", "program": "our DFT code"}, "notes": ["Real 4f levels can lie within the gap, and absorb light below it.", "The remaining notes are on the crystal's structure and ground state.", "Tm is calculated as trivalent, with its 4f electrons held in the core, so their moment and levels are left out. Its PAW file is pslibrary's, regenerated with an added f projector that was set by agreement with VASP.", "Tm's empty 4f level may really lie below the conduction band, and narrow the gap."], "values": {"band_gap_eV": 5.98, "gap_type": "indirect", "valence_top_at": "M", "conduction_bottom_at": "Γ", "least_direct_gap_eV": 6.06, "least_direct_gap_at": "Γ"}, "structure": {"cell": {"a": 6.051, "c": 7.574}, "sites": [["K", "1a", 0, 0, 0], ["K", "2d", "1/3", "2/3", 0.3356], ["Tm", "1b", 0, 0, 0.5], ["Nb", "2d", "1/3", "2/3", 0.7707], ["O", "2d", "1/3", "2/3", 1.0072], ["O", "6i", 0.1683, 0.8317, 0.6766]], "relaxed_in": "r²SCAN", "starting_structure": "a calculated one from the Alexandria database"}, "ground_state": {"method": "r²SCAN", "program": "our DFT code", "energy_above_hull_meV_per_atom": 25, "band_gap_eV": 4.91, "magnetic_order_without_4f_moments": "none"}, "notes_on_the_results": {"on_the_method": {"known_error": "In our tests on 35 oxides of early transition metals to which it gave over 4 eV, HSE06's gap was always wider than the measured one, mostly an edge of absorption, by 1.0 eV on average."}}, "run_times": {"this_property": ["Our DFT code, HSE06 single point with band energies (14 atoms, 18 k-points, bands at 2 k-points): 34 s on 16 vCPUs (Intel Xeon)."]}}